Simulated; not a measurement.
{"formula": "LiPaAsO", "space_group": "P4/nmm", "property": "optical response and colour of a metal", "method": {"name": "r²SCAN", "program": "dft", "known_error": "In our tests on 21 metals, its reflectance near 633 nm missed the measured one by 4 percentage points in the median, but by 19 to 28 in copper, TiN and AuAl₂, and in an earlier test by 38 in VN."}, "notes": ["The spectrum is that of independent particles, without local fields or spin–orbit coupling. The free electrons' damping isn't calculated, but taken as 0.1 eV. The transitions between bands are smeared by 0.1 eV, and their lifetimes, which would smooth peaks and dips, are left out.", "A reflectance is a flat surface's at normal incidence, and the colour is that of its mirror reflection in daylight. They and ε are means over polarisations. The film is free-standing and has that mean ε, and the sunlight is AM1.5G. The sphere is far smaller than the wavelength, and a value for a range is a mean over photon energy.", "These are the figures of the magnetic order that is given, and can change much with that order. The plasma energy and colour can be far off if the moments are false. Correlation, which makes the electrons of a narrow f band heavier, is left out, so the real plasma energies are probably lower. r²SCAN misplaces the f levels of Pa, so the transitions from or to them are unreliable.", "The lowest plasmon is taken as the first energy at which ε₁ rises through zero with an ε₂ under 2, or under 5 if that zero is sharp. The strongest peak of energy loss can lie far higher. Over 8 eV ε₁ often grazes zero, so the plasmon can be many eV wide, and another zero could have counted. Its energy hasn't been tested against measurement.", "The remaining notes are on the crystal's structure and ground state.", "Few compounds of Pa have been made, so a missing competing phase is likelier than usual.", "A partly filled 5f shell has several states in r²SCAN, and a calculation can end in one that is up to 0.1 eV per atom above the lowest, with another gap and another ranking of the magnetic orders. In our tests, r²SCAN's volumes for metals with moments on uranium, plutonium or americium ran from 6% too small to 15% too large.", "The ground state's moments on protactinium are the spins alone, without the orbital moments that spin–orbit coupling brings. The real moments on protactinium, and their order, may be quite different, and in many such metals they vanish.", "DFT can miss strong correlation in the 5f bands of protactinium, so the real states at the Fermi level may be quite different.", "r²SCAN can give a metal moments that are too large, or that the real one lacks, and can choose the wrong order."], "values": {"unscreened_plasma_energy_of_free_electrons_eV": 1.08, "least_unscreened_plasma_energy_over_polarisations_eV": 1.02, "polarisation_of_plasmon_and_onset": "none, as they are those of the mean ε", "lowest_plasmon_eV": 16.09, "interband_onset_eV": null, "reflectance_percent": {"450 nm": 37, "550 nm": 33, "633 nm": 28, "650 nm": 27}, "permittivity_at_633_nm": {"ε1": 8.9, "ε2": 4.8}, "interband_ε2": {"0.5 eV": 29, "0.75 eV": 12, "1 eV": 6.2, "1.25 eV": 5.7, "1.5 eV": 5.8, "2 eV": 4.9, "3 eV": 13, "5 eV": 4.6}, "colour_CIELAB": {"L*": 64, "a*": -3, "b*": -6, "C*": 7}, "sunlight_absorbed_by_an_opaque_piece_percent": 66, "daylight_through_a_10_nm_film_percent": 47, "width_of_hyperbolic_range_eV": 0.0, "absorption_of_a_small_sphere_in_water_um2_per_um3": {"400 to 700 nm": 9.6, "700 to 1350 nm": 7.2}, "mean_interband_ε2_from_800_to_2500_nm": 10}, "structure": {"origin_choice": 2, "cell": {"a": 3.869, "c": 8.92}, "sites": [["Li", "2a", 0.75, 0.25, 0], ["Pa", "2c", 0.25, 0.25, 0.35], ["As", "2c", 0.25, 0.25, 0.8092], ["O", "2b", 0.75, 0.25, 0.5]], "relaxed_in": "r²SCAN", "starting_structure": "a calculated one from the Alexandria database"}, "ground_state": {"method": "r²SCAN", "program": "dft", "energy_above_hull_meV_per_atom": 0, "magnetic_order": "ferromagnetic"}, "notes_on_the_results": {"notes": ["The free electrons' plasma energy is 1.08 eV (1.1 across c and 1.0 along c). The mean ε₁ first rises through zero at 0.88 eV, but with an ε₂ of 7.2 that is too damped to count as a plasmon. The lowest zero that is sharp, or has little loss, is the plasmon at 16.09 eV.", "Up to 8 eV, the mean ε₂ of the transitions between bands has local peaks of 13 at 3.0 eV and 7.8 at 6.2 eV. It is already over 1 at 0.3 eV, the lowest energy that is looked at, so no onset is given. A clear window, in which it stays under 1 just above the plasmon, is looked for only where the plasmon lies under 5 eV.", "At 633 nm, by axis, ε is 10 + 6.1i across c and 6.4 + 2.4i along c. Depending on the polarisation, it reflects 32% across c and 21% along c, a contrast of 11 points.", "Between 0.5 and 5 eV, a small sphere of it in water absorbs with its most prominent peak at 4.52 eV, where its cross-section for each volume is 43 μm² per μm³ and ε is 0.94 + 4.3i for the polarisation that absorbs most. The sphere's plasmon needs ε₁ near −3.5 and a small ε₂.", "From 7.62 eV to 8 eV, the highest that is looked at, ε₁ is negative for one polarisation and positive for another, and that is the widest of several such stretches. But to count as hyperbolic it has to be larger in size than ε₂ in both, and no such range is 0.05 eV wide. Within that stretch it comes nearest at 7.79 eV, where ε is −0.87 + 6.5i across c and 0.95 + 7.3i along c.", "The remaining notes are on the crystal's structure and ground state.", "Spin–orbit coupling takes the ground state's density of states at the Fermi level from 0.30 to 0.39 per eV per atom."]}, "run_times": {"this_property": ["r²SCAN single point with independent-particle optics (8 atoms, 648 k-points, 65 empty bands, k·p interpolation between the k-points, spin-polarised): 36 min on 4 vCPUs (Intel Xeon)."]}}